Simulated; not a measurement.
{"formula": "Sr3Pd2Au9", "space_group": "Immm", "property": "Bader charges", "method": {"name": "r²SCAN, with Bader's analysis of the density", "program": "our DFT code", "known_error": "In our tests on over 100 crystals, our DFT code's and VASP's mean charges of an element differed by 0.01 e in the median, and by about 0.3 e at most, in perchlorates, where our DFT code's match a calculation with all the electrons."}, "notes": ["Sites are numbered by element in the order of the structure's list, and are given only where an element's atoms differ by 0.05 e or more.", "A Bader charge is not an oxidation state: in a salt it's usually smaller, and in an alloy it also counts how the atoms share the space.", "Our own script averages the atoms' charges, and gives any maximum of the density on a bond between two like atoms of a non-metal or metalloid to those atoms.", "Electrons between the atoms, as in an electride, count as an atom's unless the density has a maximum there.", "The values leave out spin–orbit coupling."], "structure": {"cell": {"a": 4.528, "b": 10.098, "c": 13.288}, "sites": [["Sr", "2a", 0, 0, 0], ["Sr", "4i", 0, 0, 0.3058], ["Pd", "4h", 0, 0.1792, 0.5], ["Au", "2d", 0.5, 0, 0.5], ["Au", "8l", 0, 0.2779, 0.1213], ["Au", "8l", 0, 0.3649, 0.3359]], "relaxed_in": "r²SCAN", "starting_structure": "a calculated one from the Alexandria database"}, "values": {"mean_charges_e": {"Sr": 1.47, "Pd": -0.15, "Au": -0.46}, "charges_of_unlike_sites_e": {"Au1": -0.33, "Au2": -0.41, "Au3": -0.54}, "mean_basin_volumes_Å3": {"Sr": 18.0, "Pd": 18.4, "Au": 23.7}}, "ground_state": {"method": "r²SCAN", "program": "our DFT code", "energy_above_hull_meV_per_atom": 32, "magnetic_order": "none"}, "run_times": {"this_property": ["Our DFT code, r²SCAN single point with Bader charges (14 atoms, 288 k-points): 17 s on 16 vCPUs (AMD EPYC)."]}}